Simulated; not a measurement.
{"formula": "BaO", "space_group": "Fm-3m", "property": "spin–orbit splittings at the band edges", "method": {"name": "r²SCAN with spin–orbit coupling", "program": "dft", "known_error": "In our tests on 11 semiconductors with no atom heavier than tellurium, r²SCAN's split-off energies were typically 5% under the measured ones (in Carrier and Wei, arXiv:cond-mat/0403409), while its gaps are usually too narrow, and its spin splittings have had only one test against measurement (Sakano et al., arXiv:1205.3005)."}, "notes": ["The bands, and so the gap, were made self-consistent with spin–orbit coupling, with no atom moved.", "The crystal has an inversion, which with time reversal keeps every level twofold, so no band's spins are split.", "The remaining notes are on the crystal's structure and ground state.", "The gap in r²SCAN+rVV10 is typically 20 to 30% too narrow, by our tests."], "caution": "The crystal's structure or ground state is in some doubt; see the notes after the results.", "values": {"r²SCAN_gap_without_the_coupling_eV": 2.33, "r²SCAN_gap_with_the_coupling_eV": 2.29, "valence_top_at": "X", "conduction_bottom_at": "X", "valence_split_off_energy_eV": 0.25, "valence_spin_splitting_meV": 0, "valence_spin_splitting_coefficient_α_eV_Å": 0, "conduction_spin_splitting_meV": 0, "conduction_spin_splitting_coefficient_α_eV_Å": 0}, "measured": ["Measured: band gap 3.98 eV (NaCl structure, 2 K, direct, at X).", "Measured: band gap 4.2 eV (single crystal)."], "structure": {"cell": {"a": 5.518}, "sites": [["Ba", "4a", 0, 0, 0], ["O", "4b", 0.5, 0.5, 0.5]], "relaxed_in": "r²SCAN+rVV10", "starting_structure": "a calculated one from the Alexandria database"}, "ground_state": {"method": "r²SCAN+rVV10", "program": "dft", "energy_above_hull_meV_per_atom": 0, "magnetic_order": "none"}, "notes_on_the_results": {"notes": ["Without the coupling, the valence edge at X has three levels within 255 meV. With it, the second pair of levels there lies 215 meV lower than the first, and the third 415 meV lower. That fits one threefold level which the crystal field has split, with a split-off energy of 249 meV, though the levels' orbitals weren't examined.", "Without the coupling, the conduction edge isn't a threefold level that lies clear of the other bands, so it gets no split-off energy.", "The remaining notes are on the crystal's structure and ground state.", "The crystal's relaxation moved far from the starting structure.", "The crystal's relaxation began in space group P4_2/mnm with 8 atoms in the primitive cell, and ended within 0.03 Å of the higher symmetry of space group Fm-3m."]}, "run_times": {"this_property": ["r²SCAN single point, 2 runs (2 atoms): 3 s (6×6×6 k-mesh) and 4 s (1,024 k-points) on 4 vCPUs (AMD EPYC).", "r²SCAN single point with band energies, 3 runs (2 atoms, 6×6×6 k-mesh): from 4 s (bands at 68 k-points) to 4 s (bands at 6 k-points) on 4 vCPUs (AMD EPYC), summing to 12 s.", "r²SCAN+SOC single point with band energies (2 atoms, 6×6×6 k-mesh, with a search for the band edges over many further k-points): 6 s on 4 vCPUs (AMD EPYC).", "Together these used 1.7 vCPU-minutes."]}}